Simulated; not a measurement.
{"formula": "InGaSn2S5", "space_group": "Cmc2_1", "property": "relaxed structure and formation energy", "method": {"name": "r²SCAN+rVV10", "program": "dft", "known_error": "On layered crystals in our tests, it missed measured formation enthalpies by 0.08 eV per atom and volumes by 1.9% on average. Its competing phases and elements may have used any of our builds. Put on one zero, their energies agreed within 0.13 meV per atom in nine of ten, but about one magnetic run in fifty ended in another state."}, "notes": ["A learned potential took the relaxation's first steps, and DFT finished it. No distortion of lower symmetry was looked for, except any that an order of spins or orbitals brings, so the crystal may be unstable against one.", "The values with spin–orbit coupling rest on a further run, with no atom moved. All the others leave it out.", "The hull is built from a list of measured and predicted phases of these elements, in the same method. Most of those were relaxed by a learned potential and then loosely by DFT, which in a few left the potential's cell as it was.", "A label such as Sn1 counts that element's sites, in the structure's order.", "Our list of phases has no other structure of this formula, so none was compared."], "caution": "Some of these results are doubtful; see the notes after them.", "structure": {"cell": {"a": 3.765, "b": 17.27, "c": 12.643}, "sites": [["In", "4a", 0, 0.1982, 0], ["Ga", "4a", 0, 0.4501, 0.4009], ["Sn", "4a", 0, 0.127, 0.2977], ["Sn", "4a", 0, 0.1377, 0.6431], ["S", "4a", 0, 0.0384, 0.0069], ["S", "4a", 0, 0.2939, 0.646], ["S", "4a", 0, 0.3201, 0.3589], ["S", "4a", 0, 0.3484, 0.997], ["S", "4a", 0, 0.479, 0.7529]], "relaxed_in": "r²SCAN+rVV10", "before_relaxation": {"source": "a calculated one from the Alexandria database", "space_group": "Cmc2_1", "cell": {"a": 3.801, "b": 17.645, "c": 12.932}, "sites": [["In", "4a", 0, 0.1946, 0], ["Ga", "4a", 0, 0.4513, 0.4011], ["Sn", "4a", 0, 0.1284, 0.2999], ["Sn", "4a", 0, 0.1432, 0.641], ["S", "4a", 0, 0.038, 0.0062], ["S", "4a", 0, 0.2962, 0.6453], ["S", "4a", 0, 0.3227, 0.3601], ["S", "4a", 0, 0.3432, 0.9964], ["S", "4a", 0, 0.4766, 0.757]]}}, "values": {"formation_energy_eV_per_atom": -0.661, "energy_above_hull_meV_per_atom": 18, "cohesive_energy_eV_per_atom": 3.77, "band_gap_eV": 0.88, "gap_is_direct": false, "least_direct_gap_eV": 1.3, "density_g_per_cm3": 4.7, "volume_Å3_per_atom": 22.84, "magnetic_order": "none", "formation_energy_with_spin_orbit_eV_per_atom": -0.656, "band_gap_with_spin_orbit_eV": 0.85, "least_direct_gap_with_spin_orbit_eV": 1.28, "dimensions_of_bonding": 2, "is_polar": true, "nearest_neighbours_Å": {"Ga–S": 2.24, "In–S": 2.59, "Sn–S": 2.65}, "neighbours": {"In": "6 S at 2.59 to 2.76 Å [InS₆ octahedron, angles 84 to 96°]", "Ga": "4 S (1 at 2.24, 1 at 2.31 and 2 at 2.32 Å) [GaS₄ tetrahedron, angles 103 to 116°]", "Sn1": "6 S (2 at 2.69, 2 at 3.01 and 2 at 3.17 Å, the nearest two 89° apart) [1 more S at 3.42 Å]", "Sn2": "3 S (2 at 2.65 and 1 at 2.70 Å) [SnS₃ trigonal pyramid]", "S1": "2 Ga at 2.32 Å (109° apart) and 1 In at 2.76 Å", "S2": "2 In at 2.64 Å and 3 Sn (1 at 2.70 and 2 at 3.01 Å)", "S3": "1 Ga at 2.31 Å and 2 In at 2.61 Å", "S4": "1 In at 2.59 Å and 4 Sn (2 at 2.65 and 2 at 3.17 Å)", "S5": "1 Ga at 2.24 Å and 2 Sn at 2.69 Å"}, "shortest_distances_of_other_pairs_Å": {"In–Ga": 3.42, "In–In": 3.77, "Ga–Ga": 3.77, "Sn–Sn": 3.77, "Ga–Sn": 3.82, "In–Sn": 3.85}, "lowest_mixture_of_other_formulas": [{"formula": "Ga2Sn2S5", "space_group": "Pna2_1", "share_of_atoms": 0.5, "formation_energy_eV_per_atom": -0.699, "structure_is_from": "the Materials Project"}, {"formula": "In2S3", "space_group": "I4_1/amd", "share_of_atoms": 0.278, "formation_energy_eV_per_atom": -0.772, "structure_is_from": "the Materials Project"}, {"formula": "SnS", "space_group": "Pnma", "share_of_atoms": 0.222, "formation_energy_eV_per_atom": -0.522, "structure_is_from": "the Materials Project"}], "energy_above_that_mixture_meV_per_atom": 18}, "notes_on_the_results": {"notes": ["Through its 6 S, In shares edges with 2 In, 2 Ga and 3 Sn, and corners with 4 Sn. Through its 4 S, Ga shares edges with 2 In, and corners with 2 Ga (Ga–S–Ga 109°) and 2 Sn. Through its 6 S, Sn1 shares faces with 2 Sn, edges with 1 In and 1 Sn, and corners with 4 In, 2 Ga and 4 Sn (Sn–S–Sn 118 to 164°). Through its 3 S, Sn2 shares edges with 2 In and 1 Sn, and corners with 6 Sn (Sn–S–Sn 91 to 164°).", "The strongest bonds, judged by their lengths, form layers, and the shortest contact between those is Sn–S at 3.17 Å. The longer bonds between the layers would make it count as three-dimensional if all were about 0.1 Å shorter, so calling it layered says little about how firmly the layers hold.", "The formation energy is relative to fcc In, α-Ga, grey Sn and orthorhombic S₈.", "No moments survive from a start with parallel spins.", "The band gap is indirect, from the zone-boundary point k = (0, 1, 0) to a point near k = (0.47, 0, 0.42). The least direct gap lies at a point near k = (0, 0.67, 0). Here k is in the reciprocal axes of the conventional cell.", "At its size, the gap in r²SCAN+rVV10 is typically 20 to 40% too narrow, by our tests, and can be under half the real one."]}, "run_times": {"relaxation_and_ground_state": ["The learned potential PET-MAD, first guess at the structure, which DFT may not use (18 atoms): 10 s on 4 vCPUs (Intel Xeon).", "r²SCAN+rVV10 single point, 2 runs (18 atoms): 20 s (40 k-points) and 25 s (24 k-points, spin-polarised) on 4 vCPUs (AMD EPYC).", "r²SCAN+rVV10 relaxation, 3 runs (18 atoms): from 15 s (120 k-points, 2 steps) to 27 s (24 k-points, 10 steps) on 16 vCPUs (AMD EPYC), summing to 67 s.", "r²SCAN+rVV10 single point with band energies, 3 runs (18 atoms, 81 k-points): from 20 s (bands at 35 k-points) to 30 s (bands at 99 k-points) on 16 vCPUs (AMD EPYC), summing to 71 s.", "r²SCAN+rVV10+SOC single point with band energies (18 atoms, 40 k-points, bands at 14 k-points): 37 s on 16 vCPUs (AMD EPYC).", "Together these used 50 vCPU-minutes."]}}